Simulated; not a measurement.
{"title": "Diffusion of B through TiSi, as an interstitial", "series": ["B in silicides, between the sites", "Light impurities in TiSi, between the sites"], "method": "Plane-wave PAW DFT in VASP 6.6.1, in a neutral periodic cell of the ideal crystal, of fixed size, with no spin–orbit coupling. The supercells have no spin, though PBEsol tested the guest's main structures for a moment. The learned potentials PET-MAD-S 1.6 and PET-OMat-S 1.0 proposed structures and shaped the optimiser's steps, and give none of the values. r²SCAN relaxed them with quicker settings: a coarse 2×2×2 k-mesh, a smearing of 0.2 eV, a cutoff of 400 eV, and softer PAW datasets, some with fewer semicore shells. Those also gave the guest's force constants, by central differences with the host held still. Its final energies are single points at 500 eV, with the recommended or harder datasets, on a 5×5×5 mesh in the coarse mesh's density (Harris's energy), extrapolated from a smearing of 0.1 eV to none. For those each structure was given any symmetry that it had within 0.1 Å, and stretched to those datasets' lattice, which was relaxed at 800 eV. r²SCAN+rVV10, PBEsol and RPBE gave single points at those structures on the coarse mesh, stretched to each one's own lattice (for r²SCAN+rVV10 only to first order, by the pressure), and take r²SCAN's correction for the mesh and its force constants. Each relaxed its own gases and elements.", "search": "Between them the potentials found 26 forms and tried 67 paths. r²SCAN's runs on those that could matter numbered 16 for single points, 3 for relaxations and 2 for searches for saddles. Each new saddle that converged was followed down to its ends. Twenty random cases were searched again, harder and from another seed but with the same potentials. They gave no path that was over 0.02 eV (1%) lower. The guest may push out a host atom that stays near, but the crystal has no other defect. In a real film, grain boundaries are often much faster than the lattice.", "definitions": "A migration barrier is the highest saddle of the lowest path found on which the guest can travel without end in those directions, over its lowest form. Directions are on the conventional cell's three axes. The diffusivity is a lone interstitial's, from harmonic transition-state theory for each hop found, summed over the crystal's network of them. It counts only the guest's own vibrations, and leaves out the host's, tunnelling, recrossing, expansion, melting and changes of phase. The theory fails where a barrier is under a few kT, and an error of 0.1 eV is 0.75 decades at 400 °C. The activation energy and D₀ are those of the tangent to ln D against 1/kT. The permeability is the interstitials' steady flux times a film's thickness, with 1 bar of each named gas on one side and no guest on the other. It assumes a dilute solution, surfaces in equilibrium with the gases, and that no compound of the guest forms, so under a reactive gas it's only a coefficient, to be scaled down to the guest's real activity. A relaxation volume is the defect's swelling of the crystal at a fixed shape: the rise in the cell's pressure times its volume, over the bulk modulus for an even scaling of the perfect crystal. A free crystal's can differ much where the crystal is anisotropic or its atoms shift under pressure, and a small one even in sign. The strain energy is roughly what the even swelling would release, and hasn't been taken off.", "known_errors": "The main method was set against measurements of B, C, N or O in compounds: 1 of its activation energies was off by 8% (0.17 eV too high). That had too few cases for a verdict. Any other quantity here is unchecked. In tests, a still finer mesh moved barriers by up to 0.04 eV (3%) in eight cases, harder datasets at 600 eV by up to 0.01 eV (1%) in six, and a self-consistent density by as much in five. The fine mesh's own correction can be 0.2 eV (about 10%), so the path that the coarse one chose may not be quite the lowest. The cell's size wasn't tested. Relaxation volumes come from the coarse mesh, and were up to 12% off for five interstitials, and probably about 20% for copper's vacancy, though one doubtful test gave 50%. A hop that seemed to lie well under the highest had only one single point, which can miss its top.", "host": {"name": "TiSi", "structure": "FeB type", "space_group": "Pnma (62)", "r²SCAN lattice constants, Å": [6.513, 3.634, 4.994], "r²SCAN bulk modulus, under a uniform stretch with no relaxation, GPa": 155, "supercell": "96 sites, about 12 Å or more from their images", "formation energy, eV per atom": {"r²SCAN": -0.8, "r²SCAN+rVV10": -0.82, "PBEsol": -0.85, "RPBE": -0.74}, "r²SCAN mean Bader charges, e": {"Ti": 1.23, "Si": -1.23}}, "traps": "In r²SCAN, the Si vacancy binds this guest by 3.73 eV. In r²SCAN, the Ti vacancy binds this guest by 1.12 eV. That vacancy isn't a plain one: with the guest a host atom leaves its site. With vacancies in equilibrium, r²SCAN has at most about 10^-7 of the guests as interstitials at 400 °C. So a measured diffusivity would be that much lower, unless the guest moves faster with vacancies, which wasn't calculated. Such traps lower the effective diffusivity, but not the steady permeation by interstitials.", "values": {"migration barrier along [0 1 0], eV": {"static": {"r²SCAN": 1.73, "r²SCAN+rVV10": 1.75, "PBEsol": 1.83, "RPBE": 1.67}, "with zero-point energies": {"r²SCAN": 1.72, "r²SCAN+rVV10": 1.74, "PBEsol": 1.81, "RPBE": 1.65}}, "migration barrier in all three dimensions, eV": {"static": {"r²SCAN": 2.02, "r²SCAN+rVV10": 2.05, "PBEsol": 2.11, "RPBE": 1.91}, "with zero-point energies": {"r²SCAN": 2.0, "r²SCAN+rVV10": 2.03, "PBEsol": 2.09, "RPBE": 1.89}}, "agreement": "r²SCAN, r²SCAN+rVV10, PBEsol and RPBE put the lowest static barrier from 1.67 to 1.83 eV, a spread of 9% of r²SCAN's value.", "diffusivity in the fastest direction": {"direction, in r²SCAN at 400 °C": "along [0 1 0]", "log₁₀ D, with D in m²/s": {"100 °C": {"r²SCAN": -29.9, "r²SCAN+rVV10": -30.2, "PBEsol": -31.2, "RPBE": -29.0}, "400 °C": {"r²SCAN": -19.4, "r²SCAN+rVV10": -19.6, "PBEsol": -20.2, "RPBE": -19.0}, "800 °C": {"r²SCAN": -14.6, "r²SCAN+rVV10": -14.7, "PBEsol": -15.0, "RPBE": -14.3}}, "activation energy at 400 °C, eV": {"r²SCAN": 1.74, "r²SCAN+rVV10": 1.76, "PBEsol": 1.84, "RPBE": 1.68}, "log₁₀ D₀ at 400 °C, with D₀ in m²/s": {"r²SCAN": -6.4, "r²SCAN+rVV10": -6.4, "PBEsol": -6.4, "RPBE": -6.4}}, "diffusivity in the slowest direction": {"direction, in r²SCAN at 400 °C": "along [0 0 1]", "log₁₀ D, with D in m²/s": {"100 °C": {"r²SCAN": -33.1, "r²SCAN+rVV10": -33.6, "PBEsol": -34.3, "RPBE": -31.7}, "400 °C": {"r²SCAN": -21.0, "r²SCAN+rVV10": -21.2, "PBEsol": -21.6, "RPBE": -20.2}, "800 °C": {"r²SCAN": -15.3, "r²SCAN+rVV10": -15.5, "PBEsol": -15.7, "RPBE": -14.9}}, "activation energy at 400 °C, eV": {"r²SCAN": 2.02, "r²SCAN+rVV10": 2.05, "PBEsol": 2.1, "RPBE": 1.91}, "log₁₀ D₀ at 400 °C, with D₀ in m²/s": {"r²SCAN": -5.9, "r²SCAN+rVV10": -5.9, "PBEsol": -5.9, "RPBE": -5.9}}, "log₁₀ of the permeability in the fastest direction, in atoms m⁻¹ s⁻¹": {"under B₂H₆ and H₂": {"100 °C": {"r²SCAN": -14.4, "r²SCAN+rVV10": -13.4, "PBEsol": -13.3, "RPBE": -12.8}, "400 °C": {"r²SCAN": 4.1, "r²SCAN+rVV10": 4.7, "PBEsol": 4.7, "RPBE": 5.0}, "800 °C": {"r²SCAN": 12.9, "r²SCAN+rVV10": 13.2, "PBEsol": 13.2, "RPBE": 13.4}}}}, "the lowest form, in r²SCAN": {"form": "The guest lies 1.85 Å from the nearest site, which is one of Ti.", "guest's nearest atoms' distances, Å": {"Si": [1.99, 1.99], "Ti": [2.08, 2.08, 2.35, 2.38]}, "guest's Bader charge, e": -1.94, "guest's Bader volume, Å³": 12.8, "quanta of the guest's vibrations, meV": [52, 88, 89], "relaxation volume, Å³": 7.0, "strain energy of the fixed cell, eV": 0.02, "atoms around the guest (x y z from it, Å)": "Si -1.94 0.00 -0.40; Si 1.35 0.00 -1.46; Ti -0.10 2.06 -0.30; Ti -0.10 -2.06 -0.30; Ti 2.15 0.00 0.95; Ti -1.05 0.00 2.14; Si 0.77 1.85 2.13; Si 0.77 -1.85 2.13; Ti -1.05 0.00 -2.77; Si -2.52 1.85 1.06; Si -2.52 -1.85 1.06"}, "the highest saddle for travel along [0 1 0], in r²SCAN": {"on a hop in which": "the guest moves 2.63 Å", "form": "The guest lies 1.59 Å from the nearest site, which is one of Ti.", "guest's nearest atoms' distances, Å": {"Ti": [1.98, 1.98], "Si": [1.99, 1.99]}, "guest's Bader charge, e": -1.65, "guest's Bader volume, Å³": 13.0, "quanta of the guest's vibrations across the path, meV": [84, 112], "relaxation volume, Å³": 10.2, "strain energy of the fixed cell, eV": 0.04, "atoms around the guest (x y z from it, Å)": "Ti 1.41 1.10 0.86; Ti -1.41 -1.10 -0.86; Si 0.26 0.89 -1.76; Si -0.26 -0.89 1.76; Ti -2.08 0.89 1.80; Ti 2.08 -0.89 -1.80; Ti -1.15 2.68 -0.61; Ti 1.15 -2.68 0.61; Si -3.04 0.90 -0.75; Si 3.04 -0.90 0.75; Si -0.28 2.75 1.82; Si 0.28 -2.75 -1.82; Si 0.31 0.93 3.27; Si -0.31 -0.93 -3.27"}, "the highest saddle for travel in all three dimensions, in r²SCAN": {"on a hop in which": "the guest moves 2.81 Å", "form": "The guest lies 1.66 Å from the nearest site, which is one of Ti.", "guest's nearest atoms' distances, Å": {"Si": [1.94, 1.99, 2.15], "Ti": [1.99, 2.0]}, "guest's Bader charge, e": -1.91, "guest's Bader volume, Å³": 12.8, "quanta of the guest's vibrations across the path, meV": [87, 101], "relaxation volume, Å³": 11.5, "strain energy of the fixed cell, eV": 0.05, "atoms around the guest (x y z from it, Å)": "Si 1.57 -0.54 1.01; Si -1.90 -0.58 -0.03; Ti 0.76 -0.78 -1.67; Ti -0.38 1.48 1.30; Si -1.06 1.18 -1.45; Ti -0.30 -2.33 1.01; Si -1.19 -2.43 -1.56; Ti 2.96 1.27 -0.17; Ti 0.70 3.08 -1.43; Si 2.11 1.29 2.46"}, "path": {"about": "These hops can be repeated without end, with any steps between forms that differ by under 0.35 Å, which are taken to have no barrier and aren't listed. Energies here are r²SCAN's with the quicker settings, which can be 0.1 eV or more off, over form A, which is the lowest. A form with no energy wasn't fully relaxed in DFT, and its shape may be a learned potential's.", "forms": {"A": {"energy, eV": 0.0, "form": "The guest lies 1.85 Å from the nearest site, which is one of Ti.", "guest's nearest atoms' distances, Å": {"Si": [1.99, 1.99], "Ti": [2.08, 2.08, 2.35, 2.38]}}, "B": {"energy, eV": 0.17, "form": "The guest lies 1.82 Å from the nearest site, which is one of Ti.", "guest's nearest atoms' distances, Å": {"Ti": [2.06, 2.09, 2.28, 2.28], "Si": [2.09, 2.09, 2.64]}}}, "hops": [{"from": "A", "to": "B", "top, eV": null, "note": "No saddle was shown to join these forms. The path is a learned potential's or a straight one, which DFT checked only by single points."}, {"from": "B", "to": "B", "in which": "the guest moves 2.63 Å", "top, eV": 1.75}, {"from": "B", "to": "A", "top, eV": null, "note": "No saddle was shown to join these forms. The path is a learned potential's or a straight one, which DFT checked only by single points."}]}, "run_times": ["a perfect crystal, relaxed in r²SCAN in VASP, 5 runs (2 to 12 atoms): 74 to 1,187 s each on 32 vCPUs (AMD EPYC, Intel Xeon).", "a perfect crystal, relaxed in PBEsol in VASP, 4 runs (2 to 12 atoms): 35 to 664 s each on 32 vCPUs (AMD EPYC, Intel Xeon).", "a perfect crystal, relaxed in RPBE in VASP, 4 runs (2 to 12 atoms): 33 to 858 s each on 32 vCPUs (AMD EPYC, Intel Xeon).", "a perfect crystal, relaxed in r²SCAN+rVV10 in VASP, 4 runs (2 to 12 atoms): 77 to 810 s each on 32 vCPUs (AMD EPYC, Intel Xeon).", "a reference gas, relaxed in r²SCAN in VASP, with its vibrations, 2 runs (2 to 8 atoms): 197 to 926 s each on 16 vCPUs (AMD EPYC).", "a reference gas, relaxed in PBEsol in VASP, with its vibrations, 2 runs (2 to 8 atoms): 195 to 347 s each on 16 vCPUs (AMD EPYC).", "a reference gas, relaxed in RPBE in VASP, with its vibrations, 2 runs (2 to 8 atoms): 90 to 338 s each on 16 vCPUs (AMD EPYC).", "a reference gas, relaxed in r²SCAN+rVV10 in VASP, with its vibrations, 2 runs (2 to 8 atoms): 550 to 2,376 s each on 16 vCPUs (AMD EPYC).", "single points in r²SCAN and r²SCAN+rVV10 in VASP, with Bader charges by critic2, and r²SCAN's levels on the fine mesh, 4 runs (96 to 97 atoms): 2,287 to 8,101 s each on 32 vCPUs (AMD EPYC, Intel Xeon).", "a PBEsol single point in VASP, on the coarse mesh, 4 runs (96 to 97 atoms): 389 to 685 s each on 16 vCPUs (AMD EPYC, Intel Xeon).", "a RPBE single point in VASP, on the coarse mesh, 4 runs (96 to 97 atoms): 429 to 843 s each on 16 vCPUs (AMD EPYC).", "a search for forms and paths with the learned potential PET-MAD-S 1.6, which only proposes structures (97 atoms): 519 s on 8 vCPUs (Intel Xeon).", "a search for forms and paths with the learned potential PET-OMat-S 1.0, which only proposes structures (97 atoms): 389 s on 8 vCPUs (AMD EPYC).", "the choice of the next runs, with any further paths from the learned potential PET-MAD-S 1.6, 3 runs: 3 to 5 s each on 4 vCPUs (AMD EPYC, Intel Xeon).", "a r²SCAN single point in VASP, to screen a proposed structure, 16 runs (97 atoms): 351 to 873 s each on 16 vCPUs (AMD EPYC, Intel Xeon).", "a r²SCAN relaxation in VASP, with the guest's force constants, 3 runs (97 atoms): 1,157 to 2,128 s each on 32 vCPUs (AMD EPYC).", "a r²SCAN search for a saddle in VASP, with the guest's force constants and a descent to its ends, 2 runs (97 atoms): 1,360 to 5,760 s each on 32 vCPUs (AMD EPYC, Intel Xeon).", "PBEsol single points in VASP, with and without spin, 2 runs (97 atoms): 944 to 1,585 s each on 16 vCPUs (AMD EPYC, Intel Xeon)."]}